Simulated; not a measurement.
{"formula": "AgCuHgGeS4", "space_group": "I-4", "property": "point defect", "of": {"defect": "Ag on Hg's site"}, "method": {"name": "HSE06 supercell at one k-point, with the atoms held where r²SCAN left them after a search in PBEsol, and corrected for its size", "program": "VASP 6.6.1, with our DFT code for the band gap and the permittivities, and pydefect 0.10.1 for the correction", "known_error": "This sort of defect wasn't checked systematically, but donors' levels deeper than 0.1 eV were 0.3 eV from measured ones on average, and anion vacancies' 0.5 eV."}, "notes": ["Charges from +1 to −3 were calculated, in a supercell of 48 atoms whose images lie 10.4 Å apart. There, at one mean-value k-point, away from Γ, VASP relaxed 13 defect structures with PBEsol, and then, with r²SCAN, the best at each charge that the defect held. A relaxation stops, often at its first step in the second functional, once it is predicted to gain under 4 meV more in the first or 8 meV in the second, and that gain is counted. One that runs out of steps may have up to 50 meV left. The size correction (after Kumagai and Oba) uses a static permittivity of 11.8 to 16.1 by axis, from our DFT code's perturbation theory with r²SCAN. That functional gives this crystal a direct gap of only 0.28 eV, so the permittivity is a rough one, from a coarse k-mesh that avoids the points of high symmetry.", "Where Ag has a partly filled d or f shell, its levels are less sure, since its structures and spins are r²SCAN's, and a hybrid too can misplace such a shell.", "Only the nearest neighbours are listed, so longer bonds may be left out.", "The remaining notes are on the crystal's structure and ground state.", "r²SCAN puts Cu's and Ag's filled d levels too high, so such a compound's gap is typically 0.6 to 1.1 eV too narrow, and can close."], "caution": "Some of these results are doubtful; see the notes after them.", "structure": {"cell": {"a": 5.632, "c": 10.804}, "sites": [["Ag", "2a", 0, 0, 0], ["Cu", "2b", 0, 0, 0.5], ["Hg", "2c", 0, 0.5, 0.25], ["Ge", "2d", 0, 0.5, 0.75], ["S", "8g", 0.2051, 0.2579, 0.6237]], "relaxed_in": "r²SCAN", "starting_structure": "a calculated one from the Open Quantum Materials Database"}, "values": {"host_band_gap_eV": 1.04, "stable_charges": [0, -1], "transition_levels": [{"charges": "0/-1", "above_valence_band_eV": null, "below_conduction_band_eV": null}]}, "ground_state": {"method": "r²SCAN", "program": "our DFT code", "energy_above_hull_meV_per_atom": 6, "magnetic_order": "none"}, "notes_on_the_results": {"notes": ["VASP then ran HSE06 on two of the defect's structures and on the perfect cell, with the atoms held. Those are the states that were stable in r²SCAN or might become so, and the hybrid hasn't tested any other charge. The valence-band top is the perfect cell's highest level, moved by r²SCAN's step from its k-point to the true top, and the gap of 1.0 eV is HSE06's by our DFT code. These values leave out spin–orbit coupling, which narrows the ground state's gap by 0.03 eV.", "A carrier is widely spread in the hybrid. In so small a cell its exchange with itself and the size correction then make its level too deep, so that isn't settled. In our tests such acceptors came out 0.15 to 0.35 eV deeper than measured.", "As the Fermi level rises through the gap, the defect's charge goes from 0 to −1. (0/−1) isn't settled, and came out 0.21 eV above the valence-band top and 0.83 eV below the conduction-band bottom. No positive state was found to be stable in the gap.", "Counting from the valence-band top, the study from r²SCAN's energies, in the same gap, has (0/−1) shallow, about 0.045 eV from the valence-band top by a hydrogen-like model.", "At a charge of −1, it has 4 S at 2.55 Å, where Hg had 4 S at 2.59 Å. At a charge of 0, with one unpaired electron, it has 4 S at 2.54 Å, where Hg had 4 S at 2.59 Å.", "At a charge of 0 a carrier has a wide orbital, which in so small a cell gains up to 0.13 eV too much by exchange with itself, so it may be bound that much less."]}, "run_times": {"this_property": ["Our DFT code, r²SCAN single point (8 atoms, 4×4×4 k-mesh): 8 s on 4 vCPUs (Intel Xeon Platinum 8488C).", "Our DFT code, HSE06 single point with band energies (8 atoms, 5×5×5 k-mesh, bands at 1 k-point): 70 s on 16 vCPUs (AMD EPYC).", "Our DFT code, r²SCAN single point with band energies (8 atoms, 5×5×5 k-mesh, bands at 4 k-points): 10 s on 4 vCPUs (AMD EPYC).", "Our DFT code, r²SCAN DFPT permittivity and Born charges with their ground state (8 atoms, 4×4×4 k-mesh): 6.6 min on 4 vCPUs (AMD EPYC).", "Our DFT code, r²SCAN DFPT Γ-point phonons with their ground state (8 atoms, 4×4×4 k-mesh): 6.0 min on 16 vCPUs (AMD EPYC).", "pydefect, finite-size charge corrections, 13 runs: 1 to 3 s each on 4 vCPUs (AMD EPYC), summing to 24 s.", "Its runs, timed or not, include those on the perfect crystal, and the semilocal search for the defect's structures."]}}